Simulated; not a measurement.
{"step": "CH3CCHC(CH3)O* → CH3CCHCCH3* + O*", "face": "CoSi₂(110)", "about": "Part of a network of reactions for the thermal atomic layer deposition of CoSi2 on itself. The slab was cut from the crystal at rev-vdW-DF2's lattice (a = 5.349 Å), and is 7.6 Å thick, with its lowest 60% of atoms held and Co and Si outermost. In rev-vdW-DF2 its surface energy is 16% above that of the lowest face that was tried, (111), at chemical potentials midway between those of the film's equilibria with its two neighbouring solids. In rev-vdW-DF2's tests of this slab with Cl, CO and an adatom, a finer k-mesh than the energies' moved an energy of adsorption by up to 0.03 eV (1.8%), a wider cell (where the site was the same) by 0.02 eV (1.3%), and more held layers by 0.03 eV (1.8%), where the percentages are of those energies' mean size.", "method": "Plane-wave PAW DFT in our DFT code. rev-vdW-DF2 made the structures and vibrations, from starts that learned potentials proposed, and r²SCAN+rVV10, optB88-vdW and RPBE are single points on those structures. optB88-vdW is close kin to rev-vdW-DF2, so their agreement shows little, and RPBE has no dispersion, so it binds large fragments too weakly. A star marks what is adsorbed. Each fragment is alone in its cell on a clean face, where a film that grows is crowded and rough. Energies are electronic, with no zero-point energy unless they say so. The slab is Co30Si60, with its lowest 54 atoms held, in a cell of 1.21 nm² by 25 Å, with a dipole correction. Its k-mesh is 2×2 shifted for structures and 3×3 shifted for energies, which are extrapolated from a Gaussian smearing of 0.2 eV. Each energy had a search for lower electronic states. rev-vdW-DF2's also tested for a magnet, and the other methods have spin only where it found one. Wavenumbers are with the slab held still, so by the reduced mass the stretch of a bond to one of its atoms is too low, by up to about half where that atom is much the lighter. Reactants and products are each at their lowest found, and apart, from runs that aren't among those timed here. Atoms count as bonded within 1.22 times the sum of their covalent radii plus 0.1 Å, and hollows of different stacking aren't told apart.", "search": "The learned potential PET-MAD began 18 scans and 40 guesses with the bonds half made, and refined the lowest, which it also tried at 24 other places. Another learned potential climbed from 32 copies of the lowest tops. DFT tried 3 of the lowest paths, and a lower one may exist. Moves between sites and conformers are taken to be faster than the step. One calculator jumped between all these structures, which is the likely cause of any warning on its trajectory's energy.", "known_errors": ["Against 15 barriers of small molecules on Ru, Rh, Ir and NiAl, derived from measurements (three are those of functionals that match molecular beams, one of them RPBE), the mean absolute error was 0.41 eV (46% of the mean size) in rev-vdW-DF2, 0.50 (55%) in r²SCAN+rVV10, 0.35 (39%) in optB88-vdW and 0.16 (18%) in RPBE. On average rev-vdW-DF2 put the 7 from the gas 0.56 eV (77%) too low, the 5 splittings on the surface 0.29 eV (31%) too low and the 3 recombinations 0.28 eV (22%) too high. In rev-vdW-DF2, 29 differences between them of over 0.2 eV (0.87 on average) were 58% off, and 86% had the right sign. So rev-vdW-DF2 missed our pass mark (0.2 eV and 25%, with differences under 50% off and 85% right in sign). RPBE met it. Trends between faces are barely tested. No measured case had a halogen, a precursor or a large ligand, or was on Mo or a silicide.", "A random 162 steps were searched again on PET-MAD alone, about three times as hard and from another seed. In rev-vdW-DF2 its top was over 0.1 eV lower (about 14% of a typical barrier) in 24, and that much higher in 11. Only 10 of the lower ones were converged saddles that lead to the products, and those were at most 0.5 eV lower.", "As a test of the program alone, VASP made r²SCAN+rVV10 single points on the same structures for 1099 steps of smaller fragments without spin. Its barriers differed from our DFT code's by a mean 0.004 eV (0.6% of their mean size), and by at most 0.03."], "outcome": "The top is a saddle that was converged on DFT's forces, with a negative curvature along its mode. DFT relaxations from its two sides gave the structures before and after it. Those could stop at 0.05 eV/Å, so either may be a shelf and no true minimum.", "top_above_the_reactants_eV": {"rev-vdW-DF2": 0.62, "r²SCAN+rVV10": 0.69, "optB88-vdW": 0.64, "RPBE": 0.77, "range": "0.15 eV, 22% of their mean size (0.07 eV without RPBE)"}, "reaction_energy_eV": {"rev-vdW-DF2": -1.58, "r²SCAN+rVV10": -1.7, "optB88-vdW": -1.62, "RPBE": -1.53, "range": "0.17 eV, 11% of their mean size (0.12 eV without RPBE)", "signs": "agree"}, "rates": {"about": "By transition-state theory, at kT/h over the highest in free energy of the top and the two sides, with no tunnelling, diffusion or count of equivalent paths. Where two fragments meet, a constant is per site, and is to be multiplied by both coverages. The adsorbate's atoms vibrate harmonically on a rigid slab, with imaginary modes and those under 50 cm⁻¹ raised to that, which understates the entropy of what is loosely bound.", "°C": [200, 300, 400], "forward": {"rev-vdW-DF2_zero_point_change_to_the_top_eV": -0.1, "rev-vdW-DF2_prefactor_over_the_top_at_300_°C_per_s": "2.9e+12", "log10_rate_constant_per_s": {"rev-vdW-DF2": [6.8, 7.8, 8.6], "r²SCAN+rVV10": [6.1, 7.3, 8.1], "optB88-vdW": [6.6, 7.6, 8.4], "RPBE": [5.2, 6.5, 7.4], "range": [1.6, 1.3, 1.2], "range_without_RPBE": [0.7, 0.5, 0.5]}}, "backward": {"rev-vdW-DF2_zero_point_change_to_the_top_eV": -0.07, "rev-vdW-DF2_prefactor_over_the_top_at_300_°C_per_s": "6.1e+12", "log10_rate_constant_per_s": {"rev-vdW-DF2": [-10.0, -6.0, -3.2], "r²SCAN+rVV10": [-11.9, -7.6, -4.5], "optB88-vdW": [-10.6, -6.5, -3.6], "RPBE": [-11.0, -6.8, -3.9], "range": [1.9, 1.6, 1.3], "range_without_RPBE": [1.9, 1.6, 1.3]}}}, "in_rev-vdW-DF2": {"apart": {"CH3CCHC(CH3)O*": "C to 1 Co and 1 Si; C to 1 Co; O to 1 Si", "CH3CCHCCH3*": "C to 1 Co and 1 Si (×2); C to 1 Co", "O*": "O to 2 Si"}, "along_the_path": {"before": {"eV_against_the_top_on_the_structures_mesh": -0.06, "parting_C8–O13_Å": 1.55, "bonded": "C to 1 Co and 1 Si (×2); C to 1 Si; O to 2 Si"}, "top": {"eV_against_the_top_on_the_structures_mesh": 0.0, "parting_C8–O13_Å": 1.8, "bonded": "C to 1 Co and 1 Si (×2); C to 1 Si; O to 2 Si"}, "after": {"eV_against_the_top_on_the_structures_mesh": -0.43, "parting_C8–O13_Å": 2.65, "bonded": "C to 1 Co and 1 Si; C to 1 Si; C to 1 Co; O to 2 Si"}}, "at_the_top": {"bonds_to_the_slab_Å": {"C5–Si(s)": [1.86], "C5–Co(s)": [2.15], "C6–Si(s)": [1.98], "C8–Co(s)": [1.98], "C8–Si(s)": [2.29], "O13–Si(s)": [1.77, 1.79]}, "own_bonds_Å": {"C1–C5": 1.52, "C5–C6": 1.54, "C6–C8": 1.52, "C8–C9": 1.51}, "bader_charge_e": -2.69, "bader_charges_e": {"C1": 0.02, "C5": -0.82, "C6": -0.52, "C8": -0.12, "C9": 0.04, "O13": -1.4}, "work_function_eV": {"clean": 5.09, "with_it": 4.51}, "d_band_centre_of_the_bonded_atoms_when_clean_eV": -1.17, "largest_move_of_a_slab_atom_Å": 0.22, "wavenumbers_cm-1": "320i 103 153 175 182 200 244 259 281 330 371 458 495 547 565 653 801 917 954 971 990 1041 1055 1103 1113 1235 1340 1346 1407 1415 1418 1424 2874 2879 2917 2943 2983 2984 3018", "structure_Å": "C1 0.00 0.00 2.68; H2 -0.62 0.61 3.37; H3 0.15 -0.98 3.16; H4 0.98 0.49 2.60; C5 -0.69 -0.15 1.34; C6 -2.14 -0.65 1.46; H7 -2.52 -0.21 2.40; C8 -2.57 -2.10 1.49; C9 -2.94 -2.67 2.84; H10 -2.15 -2.47 3.58; H11 -3.15 -3.75 2.80; H12 -3.86 -2.17 3.18; O13 -1.10 -3.10 1.17; Co(s) 1.01 -0.56 0.08; Si(s) -0.69 1.09 -0.04; Si(s) -3.31 0.01 0.00; Co(s) -3.94 -2.32 0.07; Si(s) -2.17 -3.68 -0.12; Si(s) 0.25 -2.67 0.08"}}, "run_times": ["a search for a fragment's poses with the learned potential PET-MAD (103 atoms): 871 s on 16 vCPUs (Intel Xeon).", "a search for a step's saddles with the learned potential PET-MAD (103 atoms): 1,261 s on 16 vCPUs (AMD EPYC).", "rev-vdW-DF2 search for a saddle and its ends in our DFT code, with the learned potential PET-MAD choosing the steps (103 atoms): 882 s on 16 vCPUs (AMD EPYC).", "rev-vdW-DF2 relaxation of a slab in our DFT code (90 atoms): 25 s on 16 vCPUs (AMD EPYC).", "rev-vdW-DF2 single point on a slab in our DFT code, with a search for lower electronic states, 3 runs (90 to 103 atoms): 59 to 838 s each on 16 vCPUs (AMD EPYC, Intel Xeon).", "r²SCAN+rVV10 single point on a slab in our DFT code, with a search for lower electronic states, 2 runs (90 to 103 atoms): 132 to 163 s each on 16 vCPUs (AMD EPYC).", "optB88-vdW single point on a slab in our DFT code, with a search for lower electronic states, 2 runs (90 to 103 atoms): 97 to 154 s each on 16 vCPUs (Intel Xeon).", "RPBE single point on a slab in our DFT code, with a search for lower electronic states, 2 runs (90 to 103 atoms): 38 to 113 s each on 16 vCPUs (AMD EPYC, Intel Xeon).", "searches for saddles and their ends with a learned potential, and not DFT (103 atoms): 16 s on one shared H100.", "rev-vdW-DF2 force constants of an adsorbate by finite differences in our DFT code, 3 runs (103 atoms): 419 to 867 s each on 16 vCPUs (AMD EPYC, Intel Xeon)."]}